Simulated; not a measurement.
{"step": "N2* → 2 N*", "face": "NiAl(110)", "about": "Part of a network of reactions for the thermal atomic layer deposition of NiAl on itself. The slab was cut from the crystal at rev-vdW-DF2's lattice (a = 2.881 Å), and is 6.2 Å thick, with its lowest 50% of atoms held and Al and Ni outermost. In rev-vdW-DF2 it had the lowest surface energy of 8 endings of 5 low-index faces that aren't polar, each in its smallest cell, at chemical potentials midway between those of the film's equilibria with its two neighbouring solids. In rev-vdW-DF2's tests of this slab with Cl, CO and an adatom, a finer k-mesh than the energies' moved an energy of adsorption by up to 0.02 eV (1.2%), a wider cell (where the site was the same) by 0.01 eV (1.1%), and more held layers by 0.04 eV (2.9%), where the percentages are of those energies' mean size.", "method": "Plane-wave PAW DFT in our DFT code. rev-vdW-DF2 made the structures and vibrations, from starts that learned potentials proposed, and r²SCAN+rVV10, optB88-vdW and RPBE are single points on those structures. optB88-vdW is close kin to rev-vdW-DF2, so their agreement shows little, and RPBE has no dispersion, so it binds large fragments too weakly. A star marks what is adsorbed. Each fragment is alone in its cell on a clean face, where a film that grows is crowded and rough. Energies are electronic, with no zero-point energy unless they say so. The slab is Al32Ni32, with its lowest 32 atoms held, in a cell of 0.94 nm² by 20 Å, with a dipole correction. Its k-mesh is 2×2 shifted for structures and 3×3 for energies, which are extrapolated from a Gaussian smearing of 0.2 eV. Each energy had a search for lower electronic states. rev-vdW-DF2's also tested for a magnet, and the other methods have spin only where it found one. Wavenumbers are with the slab held still, so by the reduced mass the stretch of a bond to one of its atoms is too low, by up to about half where that atom is much the lighter. Reactants and products are each at their lowest found, and apart, from runs that aren't among those timed here. Free molecules and solids were relaxed in rev-vdW-DF2 too, in cells and meshes of their own, and each method has one cutoff for them and the slab. Atoms count as bonded within 1.22 times the sum of their covalent radii plus 0.1 Å, and hollows of different stacking aren't told apart.", "search": "The learned potential PET-MAD began 18 scans and 40 guesses with the bonds half made, and refined the lowest, which it also tried at 24 other places. Another learned potential climbed from 32 copies of the lowest tops. DFT tried 1 of the lowest paths, and a lower one may exist. Moves between sites and conformers are taken to be faster than the step. One calculator jumped between all these structures, which is the likely cause of any warning on its trajectory's energy.", "known_errors": ["Against 15 barriers of small molecules on Ru, Rh, Ir and NiAl, derived from measurements (three are those of functionals that match molecular beams, one of them RPBE), the mean absolute error was 0.41 eV (46% of the mean size) in rev-vdW-DF2, 0.50 (55%) in r²SCAN+rVV10, 0.35 (39%) in optB88-vdW and 0.16 (18%) in RPBE. On average rev-vdW-DF2 put the 7 from the gas 0.56 eV (77%) too low, the 5 splittings on the surface 0.29 eV (31%) too low and the 3 recombinations 0.28 eV (22%) too high. In rev-vdW-DF2, 29 differences between them of over 0.2 eV (0.87 on average) were 58% off, and 86% had the right sign. So rev-vdW-DF2 missed our pass mark (0.2 eV and 25%, with differences under 50% off and 85% right in sign). RPBE met it. Trends between faces are barely tested. No measured case had a halogen, a precursor or a large ligand, or was on Mo or a silicide.", "A random 162 steps were searched again on PET-MAD alone, about three times as hard and from another seed. In rev-vdW-DF2 its top was over 0.1 eV lower (about 14% of a typical barrier) in 24, and that much higher in 11. Only 10 of the lower ones were converged saddles that lead to the products, and those were at most 0.5 eV lower.", "As a test of the program alone, VASP made r²SCAN+rVV10 single points on the same structures for 1099 steps of smaller fragments without spin. Its barriers differed from our DFT code's by a mean 0.004 eV (0.6% of their mean size), and by at most 0.03."], "outcome": "The top is a saddle that was converged on DFT's forces, with a negative curvature along its mode. DFT relaxations from its two sides gave the structures before and after it. Those could stop at 0.05 eV/Å, so either may be a shelf and no true minimum.", "top_above_the_reactants_eV": {"rev-vdW-DF2": 1.91, "r²SCAN+rVV10": 1.97, "optB88-vdW": 1.87, "RPBE": 2.43, "range": "0.56 eV, 27% of their mean size (0.10 eV without RPBE)"}, "top_above_the_free_molecule_eV": {"rev-vdW-DF2": 1.75, "r²SCAN+rVV10": 1.73, "optB88-vdW": 1.72, "RPBE": 2.66, "range": "0.94 eV, 48% of their mean size (0.03 eV without RPBE)", "signs": "agree"}, "reaction_energy_eV": {"rev-vdW-DF2": -0.67, "r²SCAN+rVV10": -0.88, "optB88-vdW": -0.76, "RPBE": 0.04, "range": "0.92 eV, 157% of their mean size (0.21 eV without RPBE)", "signs": "differ, but only by RPBE's"}, "rates": {"about": "By transition-state theory, at kT/h over the highest in free energy of the top and the two sides, with no tunnelling, diffusion or count of equivalent paths. Where two fragments meet, a constant is per site, and is to be multiplied by both coverages. The adsorbate's atoms vibrate harmonically on a rigid slab, with imaginary modes and those under 50 cm⁻¹ raised to that, which understates the entropy of what is loosely bound.", "°C": [200, 300, 400], "forward": {"rev-vdW-DF2_zero_point_change_to_the_top_eV": -0.07, "rev-vdW-DF2_prefactor_over_the_top_at_300_°C_per_s": "5.0e+11", "log10_rate_constant_per_s": {"rev-vdW-DF2": [-7.8, -4.4, -2.0], "r²SCAN+rVV10": [-8.5, -5.0, -2.5], "optB88-vdW": [-7.4, -4.1, -1.7], "RPBE": [-13.4, -9.1, -6.0], "range": [6.0, 5.0, 4.3], "range_without_RPBE": [1.1, 0.9, 0.8]}}, "backward": {"rev-vdW-DF2_zero_point_change_to_the_top_eV": -0.04, "rev-vdW-DF2_prefactor_over_the_top_at_300_°C_per_s": "9.0e+12", "log10_rate_constant_per_s": {"rev-vdW-DF2": [-14.1, -9.4, -6.0], "r²SCAN+rVV10": [-17.1, -11.8, -8.1], "optB88-vdW": [-14.7, -9.8, -6.4], "RPBE": [-12.2, -7.8, -4.6], "range": [4.9, 4.0, 3.5], "range_without_RPBE": [3.0, 2.4, 2.1]}}, "from_the_gas": {"about": "Of an ideal gas that is trapped at every collision, and then either leaves or takes this step, on 15 sites a nm².", "collisions_per_site_and_s_at_10_Pa": [15000.0, 14000.0, 13000.0], "log10_chance_per_collision": {"rev-vdW-DF2": [-21.9, -18.7, -16.4], "r²SCAN+rVV10": [-21.8, -18.5, -16.2], "optB88-vdW": [-21.7, -18.5, -16.2], "RPBE": [-31.7, -26.7, -23.2], "range": [10.0, 8.2, 7.0], "range_without_RPBE": [0.2, 0.2, 0.2]}}}, "in_rev-vdW-DF2": {"apart": {"N2*": "N to 1 Ni", "N*": "N to 3 Al and 2 Ni"}, "along_the_path": {"before": {"eV_against_the_top_on_the_structures_mesh": -1.21, "parting_N1–N2_Å": 1.28, "bonded": "N to 1 Al and 2 Ni; N to 1 Al and 1 Ni"}, "top": {"eV_against_the_top_on_the_structures_mesh": 0.0, "parting_N1–N2_Å": 1.81, "bonded": "N to 2 Al and 2 Ni; N to 2 Al and 1 Ni"}, "after": {"eV_against_the_top_on_the_structures_mesh": -2.07, "parting_N1–N2_Å": 2.77, "bonded": "N to 3 Al and 2 Ni; N to 2 Al and 3 Ni"}}, "at_the_top": {"bonds_to_the_slab_Å": {"N1–Ni(s)": [1.86, 1.89], "N1–Al(s)": [1.97, 2.34], "N2–Al(s)": [1.88, 2.11], "N2–Ni(s)": [1.91]}, "own_bonds_Å": {"N1–N2": 1.81}, "bader_charge_e": -2.49, "bader_charges_e": {"N1": -1.21, "N2": -1.28}, "work_function_eV": {"clean": 4.89, "with_it": 5.06}, "d_band_centre_of_the_bonded_atoms_when_clean_eV": -1.53, "largest_move_of_a_slab_atom_Å": 0.35, "wavenumbers_cm-1": "533i 266 295 438 504 535", "structure_Å": "N1 0.00 0.00 0.62; N2 -1.73 -0.19 1.12; Al(s) 1.57 -1.07 0.09; Al(s) -1.82 1.38 0.09; Ni(s) -1.00 -1.41 -0.15; Ni(s) 0.81 1.51 -0.10; Al(s) -3.41 -1.01 0.14"}}, "notes": ["In RPBE the reactant lies above the free molecule at this structure, so that method's rates here mean little.", "No barrier was sought between the gas and its adsorbed state."], "run_times": ["a search for a fragment's poses with the learned potential PET-MAD (66 atoms): 144 s on 16 vCPUs (AMD EPYC).", "a search for a step's saddles with the learned potential PET-MAD (66 atoms): 571 s on 16 vCPUs (AMD EPYC).", "rev-vdW-DF2 search for a saddle and its ends in our DFT code, with the learned potential PET-MAD choosing the steps (66 atoms): 281 s on 16 vCPUs (AMD EPYC).", "rev-vdW-DF2 relaxation of a slab in our DFT code (64 atoms): 23 s on 16 vCPUs (AMD EPYC).", "rev-vdW-DF2 single point on a slab in our DFT code, with a search for lower electronic states, 3 runs (64 to 66 atoms): 11 to 151 s each on 16 vCPUs (AMD EPYC).", "r²SCAN+rVV10 single point on a slab in our DFT code, with a search for lower electronic states, 2 runs (64 to 66 atoms): 55 to 83 s each on 16 vCPUs (AMD EPYC).", "optB88-vdW single point on a slab in our DFT code, with a search for lower electronic states, 2 runs (64 to 66 atoms): 19 to 27 s each on 16 vCPUs (AMD EPYC).", "RPBE single point on a slab in our DFT code, with a search for lower electronic states, 2 runs (64 to 66 atoms): 16 to 19 s each on 16 vCPUs (AMD EPYC).", "searches for saddles and their ends with a learned potential, and not DFT (66 atoms): 4 s on one shared H100.", "rev-vdW-DF2 force constants of an adsorbate by finite differences in our DFT code (66 atoms): 133 s on 16 vCPUs (AMD EPYC)."]}